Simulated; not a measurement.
{"defect": "Si in place of C (an antisite)", "place": "3.8 Å into the 4H-SiC from interface 1, the Si face, (0001), of 4H-SiC under SiO₂", "stack": "SiO₂ on the polar faces of 4H-SiC (model 3)", "series": ["Si on the C site of 4H-SiC in a stack of SiO₂ on the polar faces of 4H-SiC (model 3), by its depth at interface 1, the Si face, (0001), of 4H-SiC under SiO₂"], "model": "The clean cell has 280 atoms and is 11.1 × 11.1 Å in the plane. It repeats 15 Å of 4H-SiC and 12 Å of amorphous SiO₂, with no vacuum. In the plane the 4H-SiC has r²SCAN's lattice constant (a = 3.078 Å). The film is one small, fully bonded network of about 2.2 g/cm³, which stands in for the glass. Interface 1 has 11 Si–O bonds to the film, with one C adatom on a hollow between three Si (the H3 site). Interface 2 has six C–Si and three C–O bonds to the film. The cell is one of 48 networks that were annealed by switching bonds under a model of springs, with eight H atoms on chosen sorts of site. The learned potential PET-MAD relaxed the lowest, and r²SCAN chose among eight for a low energy, a clean gap, a small field in the channel and a usual density. The cell was aged until 47 anneals and pushes with PET-MAD proposed nothing that r²SCAN put 0.01 eV lower. r²SCAN then relaxed its atoms and its period. A real interface has many local structures, and this is only one.", "method": "Plane-wave PAW DFT in our DFT code, with waves that fade out about a cutoff of 510 eV and end at 561, the one k-point (¼, ¼, ¼) and 0.01 eV of Gaussian smearing. The meta-GGA r²SCAN and the screened hybrid HSE06 each relaxed all the atoms, at a fixed lattice. The learned potential PET-MAD, which knows no charge, relaxed 50 starts near this site and proposed 9 forms. Rough neutral single points, and then the relaxed states' orbitals, suggested which charges could be stable with the Fermi level between about -0.3 and 3.4 eV on HSE06's scale below. No charge past ±4 was tried, nor past ±2 in a cell that differs from the clean one only by an O atom or an added H. r²SCAN relaxed the likeliest forms, and some that were built by rule, with the charge +4, +3, +2, +1 or 0. In each charge that it held, it also relaxed any new form among the lowest two that another learned potential found from those forms and 32 or more distortions. That search had two rounds, whose starts and forms are counted together, repeats included. The second had more and other distortions, and handed up to twice as many forms to r²SCAN. HSE06 relaxed the lowest of them and further starts, with the charge +2, +1 or 0. Each charge's lowest state was then solved again, in every functional, with a free spin and a search for lower electronic states. A charge counts only if it stays at the defect. Its periodic images are removed by this study's own solution of Komsa and Pasquarello's model, with a Gaussian charge and a fitted dipole between layers of calculated permittivity, lined up at the far atoms. As a check, HSE06 relaxed each state again in a cell of twice the area, without that search. A layer's band edges are calculated apart, in the same functional on a k-mesh, and lined up by the potential at its inner atoms. They are the bulk material's, and lack a thin layer's confinement, though a monolayer's are those of the lone sheet. A crystal's have r²SCAN's shift from spin–orbit coupling, which nothing else has, and a glass's lie in the tails of its bands. No energy has vibrations or temperature.", "known_errors": "Against 10 measured levels of dangling bonds at Si and SiC under SiO₂, HSE06 was 0.58 eV off on average (28% of the gap). That failed our check, as it did no better between like cases than predicting no change. On Si its +1/0 levels were on average 0.31 eV too low (28%), and its 0/−1 levels 0.13 eV too high (12%). On SiC those of a C adatom over a second-layer C, which may not be the measured centre, were 2.01 eV too high (62%). On the hollow site, which was tried afterwards, its +1/0 level was 0.43 eV too low (13%), and its 0/−1 level 0.92 eV too high (28%). Against 46 measured levels of main-group defects in bulk crystals, placed in the middle of such stacks' channels, HSE06 gave a value for 43, and was 0.13 eV off on average (7% of the gap). That missed our marks, but beat predicting no change between like cases. Against 24 measured levels of transition metals placed likewise, HSE06 was 0.18 eV off on average (13% of the gap). That passed our check. Against 9 measured levels in insulators, which are less surely assigned, HSE06 gave a value for 7, and was 0.54 eV off on average (8% of the insulator's calculated gap), mostly too low. That missed our marks, but beat predicting no change between like cases. Against 36 measured valence offsets at insulators, HSE06 was 0.73 eV off on average (36% of their size), mostly too low. That missed our marks, but beat predicting no change between like cases. HSE06's isotropic hyperfine couplings were a median of 22% from 9 measured ones. That missed our marks, but beat predicting no change between like cases. This stack's HSE06 barrier for holes from 4H-SiC into amorphous SiO₂, at its (0001) face, is 0.30 eV (11%) under the median of 4 laboratories' measurements, which span 1.1 eV. This stack's HSE06 barrier for electrons from the valence edge of 4H-SiC into amorphous SiO₂, at its (0001) face, is 1.05 eV (18%) under one laboratory's measurement. A 4×4 k-mesh moved r²SCAN's formation energies of seven defects by up to 0.03 eV (about 1%) in a stack on Si that is 12 Å wide, and a Si vacancy's by 0.18 eV (about 5%) in one of 11 Å. The search for forms had one round unless the method says two, and it can miss a lower one, above all in a glass. After one round, a harder search put some charge over 0.1 eV lower in r²SCAN in 18 of 70 random defects, by 0.55 eV on average (19% of those formation energies) and up to 1.3. After two, a third round did so in 8 of 50 others, by 0.47 eV on average (23% of those formation energies) and up to 1.0. A state with fewer than two unpaired electrons had our DFT code's light search for lower electronic states, and its standard one lowered none of 180 such states. In 139 defects, VASP's r²SCAN levels on the same structures differed by 0.02 eV on average (0.8% of the first layer's HSE06 gap).", "notes": ["At a level outside the gap of 4H-SiC, one of the two charges would in time give its carrier to those bands. It stays at the defect here, since this thin cell's gap is wider or its own atoms hold it."], "conventions": "Edges, levels and orbitals count from each functional's own valence edge of 4H-SiC, where that layer comes nearest to the defect. A formation energy has the Fermi level there, and exchanges atoms with Si and graphite. A solid element has its r²SCAN structure, a dense k-mesh, and no spin unless it's Cr, Mn, Fe, Co or Ni. Atoms keep their numbers in the clean stack. The near atoms' places count from the defect's centre, with z across the layers. Each is at its periodic image nearest that, so a bond may cross the cell's edge. An IAO charge is an atom's charge in our DFT code's intrinsic atomic orbitals. A distortion includes any shift of whole layers against each other, which so small a cell can exaggerate.", "the_site_in_the_clean_stack_in_HSE06": {"atoms": [{"atom": "C128", "bonds_angstrom": ["Si 1.876", "Si 1.894", "Si 1.896", "Si 1.908"], "bond_angles_degrees": [106.9, 109.3, 110.0, 110.0, 110.1, 110.5], "iao_charge": -1.05}]}, "band_edges_eV": {"HSE06": {"4H-SiC": {"valence": 0.0, "conduction": 3.13}, "amorphous SiO₂": {"valence": -2.47, "conduction": 5.0}}, "HISS": {"4H-SiC": {"valence": 0.0, "conduction": 3.67}, "amorphous SiO₂": {"valence": -2.84, "conduction": 5.7}}, "TASK": {"4H-SiC": {"valence": 0.0, "conduction": 2.96}, "amorphous SiO₂": {"valence": -2.25, "conduction": 6.25}}, "r²SCAN": {"4H-SiC": {"valence": 0.0, "conduction": 2.6}, "amorphous SiO₂": {"valence": -2.03, "conduction": 4.33}}, "G₀W₀ from HSE06, in the bulk crystal, on HSE06's scale, with no like correction to the defect's levels": {"known_error": "G₀W₀'s edges aren't shown to be better than the hybrids'. It has no vertex terms or vibrations, its gap of Si is 1.41 eV, or 26% over the 1.12 measured at room temperature, and a start from r²SCAN made seven crystals' gaps 6 to 15% narrower.", "4H-SiC": {"valence": -0.68, "conduction": 3.01}}}, "lowest held charges as the Fermi level rises through the gap of 4H-SiC": {"HSE06": ["+1", "0"], "HISS": ["+1", "0"], "TASK": ["+1", "0"], "r²SCAN": ["+1", "0"]}, "charge_transition_levels": [{"charges": "+2/+1", "eV": {"HSE06": -0.33, "HISS": -0.21, "TASK": -0.63}, "against 4H-SiC": {"under the valence edge": ["HSE06", "HISS", "TASK"]}, "in_HSE06": {"both_charges_can_be_the_lowest": true, "from the edges of 4H-SiC, eV": {"over_valence": -0.33, "under_conduction": 3.47}, "from the edges of amorphous SiO₂, eV": {"over_valence": 2.14, "under_conduction": 5.34}, "at the fixed atoms of charge +2": {"vertical_level_eV": 0.23, "relaxation_energy_eV": 0.56}, "eV in a cell of twice the area": -0.34}}, {"charges": "+1/0", "eV": {"HSE06": 0.28, "HISS": 0.45, "TASK": 0.03, "r²SCAN": 0.04}, "against 4H-SiC": {"in the gap": ["HSE06", "HISS", "TASK", "r²SCAN"]}, "in_HSE06": {"both_charges_can_be_the_lowest": true, "mass_weighted_distortion_angstrom_root_u": 1.0, "from the edges of 4H-SiC, eV": {"over_valence": 0.28, "under_conduction": 2.86}, "from the edges of amorphous SiO₂, eV": {"over_valence": 2.75, "under_conduction": 4.73}, "at the fixed atoms of charge +1": {"vertical_level_eV": 0.69, "relaxation_energy_eV": 0.41}, "at the fixed atoms of charge 0": {"vertical_level_eV": -0.04, "relaxation_energy_eV": 0.32}, "eV in a cell of twice the area": 0.3}}], "U = E(q+1) + E(q−1) − 2E(q), in eV, by q": {"+1": {"HSE06": 0.61, "HISS": 0.66, "TASK": 0.66}}, "charge_states": [{"charge": "+2", "formation_energy_eV": {"HSE06": 3.89, "HISS": 3.74}, "in_HSE06": {"net_spin_moment_mu_B": 0, "atoms": [{"atom": "Si281", "bonds_angstrom": {"Si141": 2.171, "Si140": 2.172, "Si146": 2.267, "Si113": 2.354}, "bond_angles_degrees": [95.1, 109.2, 109.6, 112.3, 113.1, 115.5], "iao_charge": 0.04}], "new_bonds_angstrom": {"Si113–Si281": 2.35, "Si140–Si281": 2.17, "Si141–Si281": 2.17, "Si146–Si281": 2.27}, "largest_move_of_a_host_atom_angstrom": {"within 5 Å": 0.38, "beyond": 0.16}, "localised_orbitals": [{"eV": 0.1, "spin": "both", "filling": 0.0, "share_on_the_near_atoms": 0.74, "largest_shares": {"Si281": 0.23, "C161": 0.12, "Si146": 0.1, "Si113": 0.08}}], "included_correction_for_periodic_images_eV": 0.28, "near_atoms_angstrom": {"Si281": [-0.04, 0.0, 0.15], "Si113": [0.13, 0.04, -2.2], "Si140": [-0.48, -2.03, 0.8], "Si141": [-1.45, 1.52, 0.8], "Si146": [2.11, 0.61, 0.51], "C161": [1.62, 0.44, 2.3], "C123": [-2.14, -2.21, -0.02], "C96": [-1.22, 1.27, -2.54], "C124": [-3.01, 0.82, 0.02], "C95": [-0.37, -1.7, -2.59], "C127": [0.87, -3.01, -0.06], "C132": [2.19, 2.29, -0.13], "C131": [-0.87, 3.07, -0.03], "C130": [3.1, -0.74, -0.16], "C101": [1.82, 0.54, -2.67], "C156": [-1.3, 1.36, 2.69], "C155": [-0.47, -1.81, 2.71]}}, "change of HSE06's formation energy in a cell of twice the area, eV": -0.02}, {"charge": "+1", "formation_energy_eV": {"HSE06": 3.55, "HISS": 3.53, "r²SCAN": 3.91}, "in_HSE06": {"net_spin_moment_mu_B": 1, "atoms": [{"atom": "Si281", "bonds_angstrom": {"Si140": 2.17, "Si141": 2.176, "Si113": 2.215, "Si146": 2.243}, "bond_angles_degrees": [102.8, 106.9, 108.6, 112.4, 112.6, 112.8], "iao_charge": -0.09}], "new_bonds_angstrom": {"Si113–Si281": 2.21, "Si140–Si281": 2.17, "Si141–Si281": 2.18, "Si146–Si281": 2.24}, "largest_move_of_a_host_atom_angstrom": {"within 5 Å": 0.33, "beyond": 0.13}, "hirshfeld_spins": {"Si281": 0.24, "Si146": 0.15, "C161": 0.07, "C130": 0.05}, "hyperfine_couplings_MHz": [{"atom": "Si281", "isotope": "Si-29", "isotropic": -8.0, "principal_values": [-109.3, 41.8, 43.4]}, {"atom": "Si146", "isotope": "Si-29", "isotropic": -11.1, "principal_values": [-67.9, 16.9, 17.6]}, {"atom": "C161", "isotope": "C-13", "isotropic": 18.9, "principal_values": [9.3, 9.7, 37.8]}, {"atom": "C130", "isotope": "C-13", "isotropic": 10.9, "principal_values": [3.9, 4.2, 24.8]}], "localised_orbitals": [{"eV": 0.49, "spin": "down", "filling": 0.0, "share_on_the_near_atoms": 0.76, "largest_shares": {"Si281": 0.25, "Si146": 0.15, "C161": 0.07, "C130": 0.05}}], "included_correction_for_periodic_images_eV": 0.07, "near_atoms_angstrom": {"Si281": [-0.05, -0.01, 0.0], "Si140": [-0.46, -1.99, 0.79], "Si146": [2.03, 0.59, 0.61], "Si141": [-1.4, 1.5, 0.8], "Si113": [0.06, 0.02, -2.21], "C161": [1.75, 0.47, 2.44], "C123": [-2.13, -2.21, -0.04], "C124": [-2.99, 0.82, 0.02], "C127": [0.88, -3.01, -0.07], "C132": [2.19, 2.27, -0.11], "C130": [3.08, -0.72, -0.13], "C96": [-1.25, 1.28, -2.61], "C131": [-0.86, 3.07, -0.04], "C95": [-0.39, -1.73, -2.65], "C156": [-1.24, 1.35, 2.69], "C101": [1.79, 0.53, -2.68], "C155": [-0.43, -1.8, 2.7]}}, "change of HSE06's formation energy in a cell of twice the area, eV": -0.03}, {"charge": "0", "formation_energy_eV": {"HSE06": 3.83, "HISS": 3.98, "r²SCAN": 3.95}, "in_HSE06": {"net_spin_moment_mu_B": 0, "atoms": [{"atom": "Si281", "bonds_angstrom": {"Si146": 2.147, "Si140": 2.161, "Si141": 2.163, "Si113": 2.187}, "bond_angles_degrees": [105.8, 108.7, 109.4, 110.6, 111.1, 111.1], "iao_charge": -0.24}], "new_bonds_angstrom": {"Si113–Si281": 2.19, "Si140–Si281": 2.16, "Si141–Si281": 2.16, "Si146–Si281": 2.15}, "largest_move_of_a_host_atom_angstrom": {"within 5 Å": 0.3, "beyond": 0.11}, "localised_orbitals": [{"eV": 0.15, "spin": "both", "filling": 1.0, "share_on_the_near_atoms": 0.66, "largest_shares": {"Si281": 0.18, "Si146": 0.08, "C130": 0.06, "C124": 0.05}}], "included_correction_for_periodic_images_eV": 0.0, "near_atoms_angstrom": {"Si281": [0.0, 0.0, 0.0], "Si146": [1.98, 0.56, 0.62], "Si140": [-0.46, -1.97, 0.76], "Si141": [-1.4, 1.46, 0.77], "Si113": [0.03, 0.01, -2.19], "C123": [-2.14, -2.22, -0.04], "C161": [1.8, 0.48, 2.48], "C124": [-3.01, 0.82, 0.02], "C127": [0.88, -3.01, -0.07], "C132": [2.21, 2.27, -0.09], "C131": [-0.85, 3.06, -0.04], "C96": [-1.27, 1.28, -2.63], "C130": [3.12, -0.72, -0.12], "C95": [-0.4, -1.74, -2.67], "C156": [-1.23, 1.35, 2.68], "C101": [1.77, 0.52, -2.67], "C155": [-0.42, -1.79, 2.69]}}, "change of HSE06's formation energy in a cell of twice the area, eV": -0.01}], "to_add_to_HSE06's_formation_energies_eV": {"with Si from 4H-SiC that is in equilibrium with the element C": 0.55, "with C from 4H-SiC that is in equilibrium with the element Si": -0.55}, "charges_tried_and_not_held": {"r²SCAN": {"+4": "a hole lay in the stack's own filled states, wholly or in part", "+3": "a hole lay in the stack's own filled states, wholly or in part", "+2": "a hole lay in the stack's own filled states, wholly or in part"}}, "agreement_of_the_functionals": {"formation_energies_of_one_sign": "3 of 3"}, "run_times": ["r²SCAN relaxation in our DFT code, 21 runs (280 atoms): 40 to 1,183 s each on 16 vCPUs (AMD EPYC, Intel Xeon).", "search of the defect's forms with the learned potential PET-MAD, 2 runs (280 atoms): 219 to 416 s each on 16 vCPUs (AMD EPYC, Intel Xeon).", "r²SCAN single point with a search for lower states in our DFT code, 7 runs (280 atoms): 90 to 1,310 s each on 16 vCPUs (AMD EPYC, AMD EPYC 9755, Intel Xeon, Intel Xeon 6975P-C).", "r²SCAN rough single points on the proposed forms in our DFT code, 3 runs (280 atoms): 34 to 92 s each on 16 vCPUs (AMD EPYC, Intel Xeon).", "relaxations with a learned potential, and not DFT, 6 runs (280 atoms): 5 to 12 s each on one shared H100.", "HSE06 relaxation in our DFT code, 4 runs (280 atoms): 263 to 1,674 s each on 16 vCPUs (AMD EPYC, AMD EPYC 9755, Intel Xeon).", "HSE06 single point with a search for lower states in our DFT code (280 atoms): 31 s on one H200.", "HSE06 single point with a search for lower states in our DFT code, 6 runs (280 atoms): 429 to 1,669 s each on 32 vCPUs (AMD EPYC, Intel Xeon).", "HISS single point with a search for lower states in our DFT code, 3 runs (280 atoms): 485 to 1,265 s each on 32 vCPUs (AMD EPYC, Intel Xeon).", "HISS single point with a search for lower states in our DFT code (280 atoms): 70 s on one H200.", "TASK single point with a search for lower states in our DFT code, 4 runs (280 atoms): 89 to 716 s each on 16 vCPUs (AMD EPYC, Intel Xeon, Intel Xeon 6975P-C, Intel Xeon Platinum 8488C).", "HSE06 relaxation in our DFT code (560 atoms): 70 s on one H200.", "HSE06 relaxation in our DFT code, 3 runs (560 atoms): 30 to 91 s each on one H100."]}